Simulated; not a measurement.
{"formula": "Mg6PdIn3", "space_group": "P2_1/m", "property": "orbital make-up of the electronic states", "method": {"name": "r²SCAN, with Löwdin's projections of the states", "program": "our DFT code", "known_error": "In our tests on 61 crystals, our DFT code and VASP agreed within 0.05 eV on a centre and 1 point on a share nine times in ten, but another choice of orbitals often changes a share by 10 to 60% of itself, and typically moves a centre by 0.1 eV, or by 0.3 for an early metal's d and 0.7 for a metal's p."}, "notes": ["Our DFT code projects the states on free atoms' orbitals, made orthogonal by Löwdin's method, and our own script averages over energy, so counts and shares are approximate.", "A shell's centre is the mean energy of the middle 80% of its filled states, over all its element's atoms, and its marks are the means around their 10% and 90% points. Its count includes its share of the bonds, so a formally empty shell has one too.", "Energies are from the Fermi level, and states are counted down to −12 eV, or −17 for In 5s and In 5p. A shell may have gaps between its marks, so its centre is a mean and needn't be a level. Weight in a distant band can pull a mark far out, and the centre too.", "Densities of states are of both spins, and are converged to about 5%, except beside narrow peaks and in dips. Those at the Fermi level are averaged over about 0.1 eV, so beside a steep edge they take in its tail.", "These states are calculated without spin–orbit coupling, which would split In 5p."], "caution": "Some of these results are doubtful; see the notes after them.", "values": {"filled_shells": {"Pd 4d": {"electrons_per_atom": 9.7, "centre_eV": -3.35, "lower_mark_eV": -4.1, "upper_mark_eV": -2.4}, "In 5s": {"electrons_per_atom": 1.5, "centre_eV": -5.44, "lower_mark_eV": -8.3, "upper_mark_eV": -1.5}, "In 5p": {"electrons_per_atom": 2.9, "centre_eV": -2.91, "lower_mark_eV": -6.5, "upper_mark_eV": -0.6}}, "states_at_the_fermi_level_per_eV_per_atom": 0.36, "mean_states_per_eV_per_atom_in_ranges_from_the_fermi_level": {"−1.5 to 0 eV": 0.34, "−0.3 to 0 eV": 0.34, "0 to 0.3 eV": 0.35, "0 to 1.5 eV": 0.37}, "shares_at_the_fermi_level_percent": {"In 5p": 39, "In 5s": 9, "Pd 4d": 3, "the rest": 50}, "states_at_the_fermi_level_per_eV_per_atom_of_its_element": {"Pd 4d": 0.12, "In 5s": 0.1, "In 5p": 0.46}}, "structure": {"cell": {"a": 9.341, "b": 4.514, "c": 10.044, "beta": 95.25}, "sites": [["Mg", "2e", 0.0536, 0.25, 0.3848], ["Mg", "2e", 0.1438, 0.25, 0.6948], ["Mg", "2e", 0.1994, 0.25, 0.9873], ["Mg", "2e", 0.4466, 0.25, 0.5954], ["Mg", "2e", 0.6675, 0.25, 0.1956], ["Mg", "2e", 0.8791, 0.25, 0.8375], ["Pd", "2e", 0.9432, 0.25, 0.1246], ["In", "2e", 0.3477, 0.25, 0.2838], ["In", "2e", 0.5449, 0.25, 0.901], ["In", "2e", 0.7588, 0.25, 0.505]], "relaxed_in": "r²SCAN", "starting_structure": "a calculated one from the Alexandria database"}, "ground_state": {"method": "r²SCAN", "program": "our DFT code", "energy_above_hull_meV_per_atom": 39, "magnetic_order": "none"}, "notes_on_the_results": {"notes": ["Within 1.5 eV of the Fermi level the density of states, per eV and atom and averaged over about 0.1 eV, is highest (0.40) at +1.25 eV. Within 1.5 eV of the Fermi level it is lowest (0.32) at −0.25 eV.", "The rest of the states lies in shells that aren't named, such as most elements' outer s, or in no orbital, as between the atoms. At the Fermi level it is so large that the named shells are a poor description. Most metals' empty p shells aren't projected on, so their neighbours' counts and shares take in part of that weight."]}, "run_times": {"this_property": ["Our DFT code, r²SCAN single point with density of states (20 atoms, 128 k-points, 735-point k-mesh for the density of states): 2.2 min on 16 vCPUs (Intel Xeon)."]}}